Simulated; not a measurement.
{"property": "core-level binding energies and their shifts (XPS)", "surface": "bare Ru(0001)", "species": "CO (carbon monoxide), adsorbed whole. Its C is bonded to 1 Ru of the surface.", "structure_from": "r²SCAN+rVV10 in our DFT code relaxed it, after a search with a learned potential. It's the lowest structure found in which the adsorbate stays whole, and its reactions, which may lead lower, weren't searched for. In that functional it lies at -2.21 eV from the clean slab and the free adsorbate.", "series": ["Core levels after adsorption of light diatomic gases on bare Ru(0001), changing the molecule", "Core levels after adsorption of CO on the close-packed faces of bare metals, changing the metal", "Core levels after adsorption of CO on the metals, nitrides and oxides that meet in selective deposition, changing the surface", "Core levels after adsorption of CO on Ru(0001), changing how the surface is ended"], "slab": "The slab was cut from the bulk crystal, with 4 atomic layers. The lowest 2 are held at the bulk's places. Here its cell has 64 Ru, C and O in all, on 1.01 nm², which makes 0.99 of the added species per nm².", "definition": "A binding energy is the energy that takes one electron out of that atom's core shell, with the other electrons relaxed and the nuclei held, as in the main line of an X-ray photoelectron spectrum (XPS). It counts from the Fermi level. For a shift from a gas, the clean face's work function is added. A shift is this line less the other, so that a positive one is a higher binding energy. Its initial-state part is the change in the depth of the shell's Kohn–Sham level without a hole, and its final-state part is the rest, which is negative where the hole is better screened. Satellites, multiplets and vibrations are left out.", "method": "Plane-wave PAW DFT in VASP 6.6.1, in r²SCAN, RPBE and PBEsol, all on that one structure, with a cutoff of 450 eV, real-space projectors, Gaussian smearing of 0.15 eV, a shifted 3×3 mesh, and the Coulomb kernel cut off across the vacuum. The PAW files are Ru, C and O. Each energy is the difference of two self-consistent total energies, with and without the hole (ΔSCF). The hole is spherical and has no spin, and the rest of the core is frozen. The runs have no spin. The electron goes to the Fermi level. Our own classical correction, for a charge and its mirror image with the calculated dipole, takes out the repulsion of the hole's periodic images. Charges are Bader's, from critic2, and count the hole's own. They're only a rough guide to a shift, since a hole makes its atom's basin swell, and the border between two atoms of one element moves easily. So a species' gain of Bader electrons overstates what the hole draws from the slab, most of all where its atom is bonded to the surface. A bond here is a distance within about 0.4 Å of the sum of two covalent radii.", "scale": "The calculation gives only differences, so each functional is made to match one measured line of each element, which no shift depends on: C 1s at 290.84 eV in CH4 gas (as given by Wang and Chong, 2025); O 1s at 539.9 eV in H2O gas (as given by Ozaki et al., 2016); Ru 3d5/2 at 280 eV from the Fermi level in ruthenium (as given by the X-Ray Data Booklet).", "known_errors": "Our lab check was on faces of metals, clean and with atoms or small molecules. r²SCAN missed 19 measured shifts of the substrate's own top atoms by 0.07 eV on average, or 20% of their mean size (RPBE by 0.06 eV and PBEsol by 0.06 eV), and by 0.1 at most, and had the right sign in 15 of the 15 of 0.2 eV or more. It missed 34 binding energies by 0.20 eV on average, or 0.05% (RPBE by 0.26 eV and PBEsol by 0.27 eV), and by 0.7 at most. In a change of those from one species or surface to another it missed by 0.29 eV, or 23% of the changes' mean size. That met our own marks. On the molecules by which we chose the PAW files, r²SCAN's shifts differed on average from those of all-electron PySCF, whose whole core relaxes, by 0.05 eV for C (1%; 10 molecules; 0.03 eV in the final-state part alone), 0.03 eV for O (2%; 8 molecules; 0.05 eV in the final-state part alone) and 0.34 eV for Ru (5%; 3 molecules; 0.07 eV in the final-state part alone). In tests on Al, Cu or Ru, a line moved by 0.02 eV on average and 0.07 at most with the holes twice as far apart, at the same coverage (6 holes, in PBEsol); by 0.01 eV on average and 0.02 at most with a finer k-mesh (6 holes, in PBEsol); by 0.04 eV on average and 0.14 at most with a cutoff of 600 eV and exact projectors (6 holes, in r²SCAN). At the top of a tall species the holes' distance moved one by 0.11 eV. No thicker slab of a metal was tested. No shift of a surface species from a free molecule was checked against measurements, and such a one also has the error of the face's vacuum level. The lines are for this coverage, and include the field of the species in the other cells. In three PBEsol tests outside metals, a quarter of the coverage moved a line by 0.14 to 0.37 eV, or 14 to 27% of the species' change to the vacuum level. A line also depends on its structure: bonds 0.02 Å shorter moved one molecule's Hf 4f by 0.22 eV.", "substrate": {"about": "Its own lines are of a hole in a supercell of 96 atoms of the bulk crystal, at the slab's calculated lattice. The scales' crystals have lattices of their own, so even a pure metal's line can differ a little from the one that sets its scale.", "binding_energy_eV": {"Ru 3d5/2": {"r²SCAN": 279.99, "RPBE": 280.0, "PBEsol": 279.99}}, "clean_face's_work_function_eV": {"r²SCAN": 5.05, "RPBE": 4.87, "PBEsol": 5.17}, "work_function_with_the_species_in_r²SCAN_eV": 5.27}, "lines": [{"line": "C 1s", "atom": "C1", "which_is": "C in CO, bonded to O, and to Ru of the surface", "atoms_like_it_with_itself": 1, "bond_lengths_ang": {"O": [1.15], "surface Ru": [1.88]}, "height_over_the_clean_face's_outermost_heavy_atom_ang": 2.0, "binding_energy_eV": {"r²SCAN": 285.58, "RPBE": 285.44, "PBEsol": 285.64}, "shifts": [{"from": "free CO's C bonded to O", "eV": {"r²SCAN": -5.71, "RPBE": -5.81, "PBEsol": -5.58}, "initial-state_part_in_r²SCAN_eV": 0.26, "final-state_part_in_r²SCAN_eV": -5.97}], "in_r²SCAN": {"bader_charge_without_and_with_the_hole_e": [0.89, 0.23], "species'_gain_of_bader_electrons_with_the_hole": 1.06, "correction_for_the_hole's_images_already_included_eV": 0.0}}, {"line": "O 1s", "atom": "O2", "which_is": "O in CO, bonded to C", "atoms_like_it_with_itself": 1, "bond_lengths_ang": {"C": [1.15]}, "height_over_the_clean_face's_outermost_heavy_atom_ang": 3.1, "binding_energy_eV": {"r²SCAN": 531.71, "RPBE": 531.69, "PBEsol": 531.75}, "shifts": [{"from": "free CO's O bonded to C", "eV": {"r²SCAN": -5.89, "RPBE": -5.99, "PBEsol": -5.82}, "initial-state_part_in_r²SCAN_eV": -0.97, "final-state_part_in_r²SCAN_eV": -4.92}], "in_r²SCAN": {"bader_charge_without_and_with_the_hole_e": [-1.14, -0.72], "species'_gain_of_bader_electrons_with_the_hole": 0.91, "correction_for_the_hole's_images_already_included_eV": -0.02}}, {"line": "Ru 3d5/2", "atom": "Ru3", "which_is": "surface Ru bonded to 9 Ru, and to C of the species", "atoms_like_it_with_itself": 1, "bond_lengths_ang": {"Ru": "2.70 to 2.72", "species C": [1.88]}, "height_over_the_clean_face's_outermost_heavy_atom_ang": 0.1, "binding_energy_eV": {"r²SCAN": 279.91, "RPBE": 279.9, "PBEsol": 279.88}, "shifts": [{"from": "the substrate's own line", "eV": {"r²SCAN": -0.09, "RPBE": -0.1, "PBEsol": -0.12}, "initial-state_part_in_r²SCAN_eV": -0.24, "final-state_part_in_r²SCAN_eV": 0.15}], "in_r²SCAN": {"bader_charge_without_and_with_the_hole_e": [0.06, -0.24], "correction_for_the_hole's_images_already_included_eV": 0.0}}], "agreement_of_the_functionals": {"shifts_whose_sign_they_agree_on": 2, "shifts_whose_sign_they_disagree_on": 0, "other_shifts_within_0.1_eV_of_zero_in_one_or_more": 1, "their_mean_span": "0.14 eV, or 4% of the shifts' mean size"}, "clean_face's_top_atoms'_binding_energies_in_r²SCAN_eV": ["Ru bonded to 9 Ru, 0.0 Å deep: 279.65", "Ru bonded to 12 Ru, 2.0 Å deep: 280.16"], "structure": {"about": "In Å, with z along the outward normal. The atoms with lines are numbered, and the rest of the species and the slab's nearest atoms follow.", "cell_ang": [[10.788, 0.0, 0.0], [-5.394, 9.343, 0.0], [0.0, 0.0, 20.0]], "atoms": ["C1 0.00 0.00 0.00", "O2 0.00 0.00 1.15", "Ru3 0.00 0.00 -1.88", "Ru 0.00 -1.56 -4.08", "Ru -1.35 0.78 -4.08", "Ru 1.36 0.78 -4.08", "Ru -1.35 -2.36 -2.01", "Ru -2.71 0.00 -2.01", "Ru 1.36 -2.35 -2.01", "Ru -1.36 2.35 -2.01", "Ru 2.72 0.00 -2.01", "Ru 1.36 2.35 -2.01"]}, "run_times": ["the ground state of a slab in VASP, in PBEsol and then RPBE and then r²SCAN (66 atoms): 1,415 s on 16 vCPUs (Intel Xeon).", "a core hole of a slab in VASP, in PBEsol and then RPBE and then r²SCAN, 3 runs (66 atoms): 1,076 to 1,425 s each on 16 vCPUs (AMD EPYC, Intel Xeon)."]}